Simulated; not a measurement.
{"formula": "CsVP2O7", "space_group": "P2_1/c", "property": "band gap", "method": {"name": "HSE06, without phonons or spin–orbit coupling", "program": "dft", "known_error": "In our tests on seven magnetic oxides of Ti or V, HSE06's gap was 0.9 to 2.2 eV wider than the measured one."}, "notes": ["Excitations within a partly filled d shell can absorb light far below this gap.", "Coordinates of k are in the reciprocal axes of the conventional cell.", "The remaining notes are on the crystal's structure and ground state.", "r²SCAN+U can choose the wrong magnetic order, or give one to a crystal that really has none."], "caution": "The crystal's structure or ground state is in some doubt; see the notes after the results.", "values": {"band_gap_eV": 3.03, "gap_type": "direct", "valence_top_at": "Γ", "conduction_bottom_at": "Γ", "least_direct_gap_eV": 3.03, "sizes_of_the_largest_moments_within_atomic_spheres_μB": {"V": 1.55}}, "structure": {"cell": {"a": 7.734, "b": 10.044, "c": 8.362, "beta": 104.84}, "sites": [["Cs", "4e", 0.1944, 0.202, 0.0403], ["V", "4e", 0.2409, 0.6012, 0.2589], ["P", "4e", 0.1345, 0.5949, 0.8337], ["P", "4e", 0.428, 0.6273, 0.6832], ["O", "4e", 0.0078, 0.004, 0.7672], ["O", "4e", 0.0986, 0.7384, 0.7716], ["O", "4e", 0.1575, 0.5847, 0.0177], ["O", "4e", 0.3218, 0.5497, 0.7998], ["O", "4e", 0.3219, 0.6005, 0.5074], ["O", "4e", 0.3861, 0.0661, 0.7726], ["O", "4e", 0.4402, 0.7272, 0.233]], "relaxed_in": "r²SCAN+U (U = 1 eV on V)", "starting_structure": "a measured one from the Crystallography Open Database"}, "ground_state": {"method": "r²SCAN+U", "program": "dft", "energy_above_hull_meV_per_atom": 0, "band_gap_eV": 1.48, "magnetic_order": "ferromagnetic", "kind_of_order_is_decided_in_this_method": false}, "notes_on_the_results": {"notes": ["Both edges belong to the majority spin.", "The valence bands are as high at the zone-boundary point k = (0.5, 0, 0), to within 0.01 eV.", "The remaining notes are on the crystal's structure and ground state.", "The magnetic order is undecided, since the lowest states are too close to rank with confidence.", "The gap depends on the order: in r²SCAN+U and on the same k-points, another state, with opposed spins and no net moment, has a gap that is 0.07 eV wider."]}, "run_times": {"this_property": ["HSE06 single point with band energies (44 atoms, 12 k-points, bands at 9 k-points, spin-polarised): 1.8 min on 32 vCPUs (AMD EPYC)."]}}